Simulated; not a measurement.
{"formula": "Cr4AlC2P", "space_group": "P-6m2", "property": "plasma frequency and Fermi velocity", "method": {"name": "r²SCAN", "program": "The DFT code and BoltzTraP2 26.3.1", "known_error": "In our tests on 28 metals, its plasma frequencies missed the measured ones by 13% in the median and were mostly too high, most of all in the magnets Fe and FeSn, at 1.7 and 2.6 times the measured."}, "notes": ["BoltzTraP2 interpolated the bands from 293 irreducible k-points. The sums over the Fermi surface are at 300 K, without spin–orbit coupling, averaged over magnetic domains. The plasma frequency is Drude's, unscreened. All electrons are taken to have one mean free path λ, which isn't calculated. Correlations that make electrons heavier are left out.", "These are the figures of the magnetic order that is given, and can change much with that order.", "The remaining notes are on the crystal's structure and ground state.", "r²SCAN puts the magnetic metals Cr, Fe and Co too low in energy beside many of their compounds, so one that has been made can seem unstable, most of all where that element is among its competing phases.", "r²SCAN can give a metal moments that are too large, or that the real one lacks, and can choose the wrong order."], "caution": "The crystal's structure or ground state is in some doubt; see the notes after the results.", "structure": {"cell": {"a": 2.934, "c": 11.969}, "sites": [["Cr", "2g", 0, 0, 0.3593], ["Cr", "2h", "1/3", "2/3", 0.1754], ["Al", "1a", 0, 0, 0], ["C", "2i", "2/3", "1/3", 0.2626], ["P", "1d", "1/3", "2/3", 0.5]], "relaxed_in": "r²SCAN", "starting_structure": "a calculated one from the Open Quantum Materials Database"}, "values": {"plasma_frequency_eV": 1.6, "rms_fermi_velocity_1e5_m_per_s": 1.49, "resistivity_times_mean_free_path_1e-16_ohm_m2": 30.8, "lowest_plasma_frequency_eV": 1.32, "highest_plasma_frequency_eV": 1.72, "resistivity_times_mean_free_path_along_best_axis_1e-16_ohm_m2": 27.1, "resistivity_times_mean_free_path_along_worst_axis_1e-16_ohm_m2": 42.6}, "ground_state": {"method": "r²SCAN", "program": "dft", "energy_above_hull_meV_per_atom": 61, "magnetic_order": "antiferromagnetic"}, "notes_on_the_results": {"notes": ["The plasma frequency is 1.72 eV in the ab plane and 1.32 along c, with a root mean square of 1.60. On their own k-mesh, these sums have 0.49 states per eV and atom at the Fermi level.", "The resistivity times λ is 27.1 × 10⁻¹⁶ Ω m² in the ab plane and 42.6 along c, with a harmonic mean of 30.8.", "The remaining notes are on the crystal's structure and ground state.", "In its magnetic order, a distortion strains the crystal by up to 0.5% and shifts atoms by up to 0.03 Å, which is averaged out in the structure that is given."]}, "run_times": {"this_property": ["r²SCAN single point with band energies, 5 runs (32 atoms, 500 k-points, spin-polarised): from 1.7 min (bands at 48 k-points) to 6.0 min (bands at 320 k-points) on 16 vCPUs (AMD EPYC), summing to 20 min.", "BoltzTraP2, band interpolation and Boltzmann transport, 3 runs (32 atoms, 28 bands): from 4 s (48 irreducible k-points) to 6 s (115 irreducible k-points) on 4 vCPUs (AMD EPYC), summing to 15 s.", "Together these used 5.4 vCPU-hours."]}}